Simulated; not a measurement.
{"material": "amorphous Sn₃₆In₃₅Zr₁₇Zn₁₂ oxide", "nominal_atomic_percent": {"In": 12.94, "O": 63.03, "Sn": 13.31, "Zn": 4.44, "Zr": 6.28}, "how_its_cells_were_made": "The learned potential PET-MAD-S 1.6 cooled 6 melts of about 99 atoms (starting temperature 3500 to 4300 K) at 77 to 96 K/ps, with its pressure corrected to DFT's, to 45% of their starting temperature, and then to 300 K in a few ps. VASP, in r²SCAN+rVV10 without spin, then relaxed each glass's atoms and volume at 0 K. Springs kept the hot anions from pairing. So fast a quench leaves more disorder than a real glass has, and the composition may really crystallise or unmix.", "cell": "Number 4 of 6. One cell's values scatter about the glass's.", "atoms_in_the_cell": {"In": 14, "O": 65, "Sn": 14, "Zn": 4, "Zr": 6}, "structure": {"method": "A learned potential's quench, last relaxed in r²SCAN+rVV10 by our DFT code.", "cubic_cell_side_angstrom": 11.094, "positions_angstrom": {"In": [[4.82, 10.92, 1.41], [7.92, 2.71, 6.42], [2.25, 6.58, 5.37], [5.14, 7.52, 4.07], [1.86, 0.99, 2.03], [9.93, 5.24, 5.49], [8.68, 7.88, 3.18], [0.42, 5.72, 2.54], [7.58, 5.16, 8.66], [9.98, 2.42, 3.96], [2.61, 9.87, 5.9], [0.21, 0.94, 7.08], [10.85, 5.75, 8.49], [2.22, 3.51, 4.62]], "O": [[7.6, 3.77, 1.34], [8.01, 10.27, 6.45], [6.15, 4.53, 9.98], [6.58, 1.09, 5.74], [1.34, 9.62, 10.05], [3.49, 2.98, 8.7], [1.61, 4.74, 1.15], [5.94, 9.42, 0.77], [5.21, 4.67, 1.99], [0.5, 7.39, 3.95], [9.94, 2.66, 10.02], [9.23, 5.45, 9.96], [2.81, 4.79, 6.2], [10.14, 4.42, 1.43], [8.46, 3.88, 4.56], [2.07, 0.5, 8.21], [10.1, 7.09, 1.47], [1.79, 7.46, 1.51], [9.79, 9.12, 10.5], [11.06, 1.37, 2.63], [3.85, 0.35, 5.68], [9.01, 7.07, 5.17], [1.03, 9.91, 4.54], [0.16, 4.2, 4.21], [3.74, 3.63, 0.11], [8.61, 0.49, 0.53], [5.91, 9.2, 7.11], [4.48, 6.97, 6.05], [9.37, 9.53, 4.45], [7.52, 10.45, 9.42], [4.43, 2.89, 5.83], [5.76, 10.98, 3.41], [3.06, 8.84, 7.62], [5.77, 5.47, 4.58], [4.34, 5.74, 8.2], [3.71, 6.3, 10.83], [7.64, 1.74, 8.29], [3.12, 8.33, 4.43], [10.22, 0.12, 8.65], [9.38, 4.69, 7.39], [6.6, 4.2, 7.03], [4.58, 8.67, 9.7], [1.4, 1.98, 0.28], [9.58, 8.29, 7.44], [2.54, 5.44, 3.57], [7.38, 7.24, 0.12], [0.38, 9.76, 1.72], [6.84, 6.98, 7.87], [3.5, 0.18, 10.91], [0.38, 7.4, 9.5], [3.04, 10.45, 2.46], [6.9, 8.59, 4.49], [1.65, 2.12, 6.14], [4.5, 7.31, 2.15], [8.44, 9.51, 1.99], [8.54, 0.91, 3.36], [4.64, 0.4, 8.3], [9.8, 1.85, 5.97], [5.88, 1.54, 0.74], [6.27, 2.57, 3.38], [1.25, 4.57, 9.47], [3.2, 2.13, 3.34], [7.89, 6.06, 2.64], [0.54, 9.79, 6.93], [0.41, 6.57, 6.47]], "Sn": [[4.8, 7.73, 7.95], [3.16, 10.13, 9.29], [7.54, 10.67, 4.48], [6.86, 4.44, 3.27], [4.93, 1.5, 4.38], [4.86, 4.89, 6.33], [8.63, 5.68, 0.75], [1.8, 8.91, 2.95], [10.83, 9.27, 8.75], [5.74, 3.49, 0.44], [8.85, 1.06, 9.75], [3.38, 1.69, 7.2], [0.34, 8.28, 0.3], [3.3, 4.8, 9.58]], "Zn": [[9.88, 10.92, 2.07], [3.05, 1.93, 10.32], [5.21, 7.64, 0.28], [7.5, 1.59, 1.85]], "Zr": [[3.42, 5.6, 1.63], [6.53, 11.07, 7.75], [7.74, 8.23, 6.54], [7.8, 9.29, 0.1], [10.73, 8.55, 5.51], [0.26, 3.57, 11.07]]}}, "density": {"method": "The volume that VASP's r²SCAN+rVV10 gave after the learned potential's quench.", "known_error": "It was 4% from the measured density (root mean square) in 45 oxide glasses and dense films.", "g_per_cm3": 6.22}, "thermal_conductivity": {"method": "Calculated by the harmonic theory of Allen and Feldman, in r²SCAN+rVV10 without spin, by our plane-wave PAW DFT code. That relaxed the cell's atoms again at its volume, to 0.003 eV/Å, and found its force constants by perturbation theory, at 500 eV and Γ. They were interpolated to 4×4×4 wavevectors, with the long-ranged forces of the Born charges. A mode's diffusivity sums its couplings to the others by the heat flux, and we gave that sum's delta function a Gaussian's standard deviation of 1 meV, which is four spacings of the lower half of the modes. The modes have Bose–Einstein statistics, and the structure is frozen at every temperature. Anharmonicity, the long free paths of sound waves, any electrons' heat and a film's interfaces are left out.", "known_error": "It usually reads low, and it failed its check on films. For about 55 bulk oxide glasses at room temperature, it gave a median 0.8 of the measured value, and 0.65 to 1.1 for eight in ten. About a quarter of those were measured as diffusivities, which we multiplied by our own heat capacities. For 19 oxide and nitride films the median was 0.8 too, but that range was 0.5 to 1.6, and it predicted the changes between one laboratory's films no better than assuming none. In–Zn and In–Ga–Zn oxides read 0.45 to 0.75, and no oxide of Hf or Zr could be checked. Other temperatures are nearly unchecked, and the cold values can be much lower still, as Si₃N₄'s was at 100 K.", "at_300_k_w_per_m_k": 0.835, "along_x_y_and_z_at_300_k_w_per_m_k": [0.816, 0.798, 0.89], "by_temperature_w_per_m_k": {"100 K": 0.461, "150 K": 0.61, "200 K": 0.713, "250 K": 0.785, "300 K": 0.835, "400 K": 0.896, "500 K": 0.929, "600 K": 0.949}}, "dielectric_response": {"method": "Perturbation theory in r²SCAN+rVV10 by our DFT code, on a shifted 2×2×2 mesh, with the ions' part from the harmonic modes at Γ. One soft mode can dominate that part in a cell.", "known_error": "These weren't themselves checked against measurements. In 356 oxide cells both constants were a median 2% above those of a method in VASP, whose static constant erred by about 25% against measured oxides. That one was 1.6 to 1.8 times too high for five of nine films with much La or Zr, and only 0.4 to 0.6 of the four highest measured constants, those of Nb₂O₅, SrTa₂O₆, LaLuO₃ and a bismuth borate.", "electronic_dielectric_constant": 4.26, "static_dielectric_constant": 15.4, "mean_born_charges_e": {"In": 3.29, "O": -2.18, "Sn": 4.1, "Zn": 2.27, "Zr": 4.87}}, "run_times": ["r²SCAN+rVV10 relaxation, perturbation theory with a field and Allen–Feldman sums in our DFT code (103 atoms): 702 s on 16 vCPUs (AMD EPYC)."]}